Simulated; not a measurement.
{"case": "Si in place of Ga or In at the interface of In₀.₅Ga₀.₅P on GaAs(001)", "method": "The results below are calculated by density functional theory, and not measured. Each follows the name of its functional. The learned potential PET-MAD relaxed 103 starting structures. From its lowest and displacements of the best, r²SCAN in our DFT code (PAW, 500 eV, Gaussian smearing of 0.1 eV) relaxed 22 to 0.02 eV/Å on a shifted 3×3 k-mesh, and gave the listed sites' values on 7×7. The cell keeps the clean superlattice's size. HSE06, also in our DFT code, ran on the whole cell at r²SCAN's structures. Its value is its difference from r²SCAN on 2×2, added to r²SCAN's. Taking that on 2×2 with another shift instead moves the energies and shifts that are given by up to 0.06 eV. For 2 of HSE06's sites our DFT code warned that a state with a gap or unpaired electrons might lie lower, which wasn't pursued. Band edges are the bulk crystal's in the same functional, placed in the cell by the potential at its atoms. For the lower density, only each region's lowest site, and any undistorted rival of a distorted one, were relaxed again by r²SCAN in a wider cell, with spin where they had it and values on 4×4. The meshes leave a change of under about 0.03 eV between the densities unresolved. A site has spin only where a moment is given. Nothing has spin–orbit coupling.", "check_against_measurements": "Eight partition energies, of B, P and As between Si or Ge and SiGe and of Be and Zn at junctions on GaAs and InP, were compared with values worked out from measured concentrations, after scaling to the measured alloy where that differed. r²SCAN had the preferred side right in all eight and missed them by 0.05 eV (root mean square), and HSE06 by 0.07 eV, against 0.12 eV for guessing no preference. Arsenic was tested only against Ge, and the values on Si are means over two ordered alloys, of which that with 25% Ge gave P no preference. No measurement tested the segregation energies to the interface itself, the shifts, the offsets, any interstitial, any other dopant or host, or any other sort of junction.", "numerical_checks": "In 13 cases at such junctions, r²SCAN single points in VASP came within 0.02 eV of our DFT code's for one segregation energy each and any shift, and a finer k-mesh moved those by up to 0.02 eV. A longer search found no lower site for that energy. In eight more, with Li, Na, Cu, Br, Tl, Pb, Sc and Cd, r²SCAN in VASP came within 0.03 eV.", "limits": "This is one ordered interface at 0 K, with one dopant atom in each cell. It has no steps, dislocations, vacancies, clusters or second phases, which can dominate a real sample, and nothing tests whether so much of the dopant would dissolve.", "interface": "Calculated figures here are r²SCAN's, unless another method is named. The cell is a coherent (001) superlattice of 30 Å of GaAs and 27 Å of In₀.₅Ga₀.₅P, in the zinc-blende structure, at r²SCAN's lattice constant of GaAs (a = 5.667 Å). The In₀.₅Ga₀.₅P is compressed by 0.2% in the plane. The In₀.₅Ga₀.₅P is an ordered stand-in for the random alloy, in which every P has two In and two Ga neighbours. Its cations have the CuAu order, along an axis in the interface's plane. At both interfaces the GaAs ends in As, which bonds to In and Ga. The atoms and the period were relaxed in r²SCAN from the ideal lattice's sites. No intermixed or stepped interface was tried, and there are no dislocations.", "definitions": "The segregation energy is that of the cell with Si on the lowest site found at the interface, less that with it on the lowest found in one side's interior, both in place of Ga or In. It is negative where the dopant prefers the interface, which reaches from about 5.2 Å under the boundary to 2.9 Å over it. The boundary is the height at which GaAs, below, meets In₀.₅Ga₀.₅P. The energies in sites count from that lowest site at the interface. Every cell is neutral and has one dopant, so in an interior too the dopants form a sheet. Its carriers can pass to the other side, 1 to 2 nm away, so that reference isn't a bulk crystal's at a set Fermi level. The shift is the rise that the dopant gives to the bands of In₀.₅Ga₀.₅P against those of GaAs, from the electrostatic potential at each side's deep atoms, followed along its slope to the boundary. Only one of the cell's two interfaces is doped. An offset is the edge of In₀.₅Ga₀.₅P less that of GaAs. Sites that replace different atoms are compared at the chemical potentials that the crystals GaAs, GaP and InP set. It wasn't tried in place of As or P or as an interstitial, where it may lie lower.", "warnings": ["Some of these results are doubtful; see the notes after them."], "dopant_density_in_1e14_per_cm2": 1.56, "segregation_energy_eV": {"from the interior of GaAs": {"r2SCAN": -0.14, "HSE06": -0.13}, "from the interior of In₀.₅Ga₀.₅P": {"r2SCAN": 0.13, "HSE06": 0.11}}, "band_offset_shift_eV": {"r2SCAN": null, "HSE06": null}, "lowest_site_at_the_interface": {"relaxed_in": "r2SCAN", "place": "the first atomic layer of In₀.₅Ga₀.₅P", "sort": "in place of In", "height_over_the_boundary_A": 0.8, "neighbours": "2 P at 2.27 Å and 2 As at 2.42 Å", "replaces_atom": 85}, "partition_energy_eV": {"inside In₀.₅Ga₀.₅P less inside GaAs": {"r2SCAN": -0.27, "HSE06": -0.24}}, "band_offsets_eV": {"r2SCAN": {"clean": {"valence": -0.23, "conduction": 0.2}}, "HSE06": {"clean": {"valence": -0.27, "conduction": 0.16}}}, "at_a_lower_density_in_r2SCAN": {"dopant_density_in_1e14_per_cm2": 0.78, "segregation_energy_eV": {"from the interior of GaAs": -0.09, "from the interior of In₀.₅Ga₀.₅P": 0.07}, "band_offset_shift_eV": null, "neighbours_at_the_interface": "2 P at 2.30 Å and 2 As at 2.39 Å"}, "sites": [{"relaxed_in": "r2SCAN", "place": "the interior of GaAs", "sort": "in place of Ga", "height_over_the_boundary_A": -16.3, "neighbours": "4 As at 2.44 Å", "replaces_atom": 37, "counts_as_the_interface": false, "energy_eV": {"r2SCAN": 0.14, "HSE06": 0.13}}, {"relaxed_in": "r2SCAN", "place": "the eighth atomic layer of GaAs", "sort": "in place of Ga", "height_over_the_boundary_A": -10.7, "neighbours": "4 As at 2.43 to 2.44 Å", "replaces_atom": 53, "counts_as_the_interface": false, "energy_eV": {"r2SCAN": 0.13}}, {"relaxed_in": "r2SCAN", "place": "the fourth atomic layer of GaAs", "sort": "in place of Ga", "height_over_the_boundary_A": -5.0, "neighbours": "4 As at 2.45 to 2.46 Å", "replaces_atom": 71, "counts_as_the_interface": true, "energy_eV": {"r2SCAN": 0.16}, "band_offset_shift_eV": {"r2SCAN": null}}, {"relaxed_in": "r2SCAN", "place": "the second atomic layer of GaAs", "sort": "in place of Ga", "height_over_the_boundary_A": -2.2, "neighbours": "4 As at 2.44 to 2.45 Å", "replaces_atom": 79, "counts_as_the_interface": true, "energy_eV": {"r2SCAN": 0.14}, "band_offset_shift_eV": {"r2SCAN": null}}, {"relaxed_in": "r2SCAN", "place": "the first atomic layer of In₀.₅Ga₀.₅P", "sort": "in place of Ga", "height_over_the_boundary_A": 0.8, "neighbours": "2 P at 2.32 Å and 2 As at 2.42 Å", "replaces_atom": 87, "counts_as_the_interface": true, "energy_eV": {"r2SCAN": 0.11, "HSE06": 0.13}, "band_offset_shift_eV": {"r2SCAN": null, "HSE06": null}}, {"relaxed_in": "r2SCAN", "place": "the first atomic layer of In₀.₅Ga₀.₅P", "sort": "in place of In", "height_over_the_boundary_A": 0.8, "neighbours": "2 P at 2.27 Å and 2 As at 2.42 Å", "replaces_atom": 85, "counts_as_the_interface": true, "energy_eV": {"r2SCAN": 0.0, "HSE06": 0.0}, "band_offset_shift_eV": {"r2SCAN": null, "HSE06": null}}, {"relaxed_in": "r2SCAN", "place": "the interior of In₀.₅Ga₀.₅P", "sort": "in place of In", "height_over_the_boundary_A": 12.1, "neighbours": "4 P at 2.29 Å", "replaces_atom": 117, "counts_as_the_interface": false, "energy_eV": {"r2SCAN": -0.13, "HSE06": -0.11}}, {"relaxed_in": "r2SCAN", "place": "the interior of In₀.₅Ga₀.₅P", "sort": "in place of Ga", "height_over_the_boundary_A": 12.1, "neighbours": "4 P at 2.32 to 2.33 Å", "replaces_atom": 119, "counts_as_the_interface": false, "energy_eV": {"r2SCAN": 0.09}}], "change_in_an_electrons_potential_energy": {"about": "In r²SCAN, with the dopant on that lowest site: the median over the other atoms in slices of 4 Å, against the deep atoms of GaAs.", "height_over_the_boundary_A": [-29, -26, -22, -18, -13, -10, -6, -2, 2, 6, 10, 14, 18, 22, 26], "eV": [0.03, 0.03, 0.03, 0.02, -0.01, -0.04, -0.09, -0.19, -0.21, -0.13, -0.08, -0.04, -0.01, 0.01, 0.02]}, "why_null": ["For r²SCAN's shift, HSE06's shift, the lower density's shift and a shift in sites: the doped cell has a partly filled band or bent bands, so that the shift depends on where it's read."], "structures": {"about": "Cartesian positions in Å, both relaxed in r²SCAN. The doped one has the lowest site at the interface, and began from PET-MAD's relaxed structure. Atoms count from 1.", "cell": [[8.0147, 0.0, 0.0], [0.0, 8.0147, 0.0], [0.0, 0.0, 56.9266]], "boundary_z": 29.83, "clean": ["As 4.111 2.027 0.758", "As 0.104 6.034 0.758", "As 3.902 5.989 0.758", "As -0.105 1.981 0.758", "Ga 0.000 0.000 2.186", "Ga 4.007 4.008 2.186", "Ga 4.007 0.001 2.144", "Ga -0.001 4.008 2.144", "As 2.012 0.024 3.584", "As 6.020 4.031 3.584", "As 6.001 -0.023 3.584", "As 1.994 3.984 3.584", "Ga 2.003 2.004 5.021", "Ga 6.010 6.011 5.021", "Ga 2.003 6.011 4.979", "Ga 6.011 2.004 4.979", "As 4.016 2.007 6.417", "As 0.009 6.014 6.417", "As 3.998 6.009 6.417", "As -0.009 2.001 6.417", "Ga 0.000 0.000 7.835", "Ga 4.007 4.008 7.836", "Ga 4.007 0.000 7.831", "Ga -0.001 4.008 7.831", "As 2.004 0.003 9.249", "As 6.011 4.010 9.250", "As 6.010 -0.002 9.250", "As 2.002 4.005 9.250", "Ga 2.003 2.004 10.668", "Ga 6.010 6.011 10.668", "Ga 2.003 6.011 10.664", "Ga 6.011 2.004 10.664", "As 4.008 2.004 12.082", "As 0.001 6.011 12.082", "As 4.006 6.011 12.082", "As -0.001 2.004 12.082", "Ga 0.000 0.000 13.499", "Ga 4.007 4.007 13.499", "Ga 4.007 0.000 13.499", "Ga 0.000 4.007 13.499", "As 2.003 0.000 14.915", "As 6.010 4.007 14.915", "As 6.011 0.000 14.915", "As 2.004 4.007 14.915", "Ga 2.004 2.003 16.332", "Ga 6.011 6.011 16.332", "Ga 2.003 6.011 16.332", "Ga 6.011 2.004 16.332", "As 4.007 2.002 17.748", "As 0.000 6.009 17.748", "As 4.007 6.012 17.748", "As 0.000 2.004 17.748", "Ga 0.000 -0.001 19.162", "Ga 4.007 4.007 19.162", "Ga 4.007 0.000 19.167", "Ga 0.000 4.007 19.167", "As 2.001 -0.002 20.581", "As 6.008 4.006 20.581", "As 6.013 0.000 20.581", "As 2.006 4.008 20.581", "Ga 2.003 2.003 21.995", "Ga 6.011 6.011 21.995", "Ga 2.003 6.010 21.999", "Ga 6.010 2.003 22.000", "As 4.004 1.994 23.413", "As -0.003 6.001 23.413", "As 4.009 6.020 23.413", "As 0.002 2.012 23.414", "Ga -0.001 -0.001 24.809", "Ga 4.007 4.007 24.809", "Ga 4.006 0.000 24.851", "Ga -0.001 4.007 24.851", "As 1.979 -0.009 26.246", "As 5.987 3.998 26.246", "As 6.033 0.009 26.246", "As 2.026 4.016 26.246", "Ga 2.003 2.004 27.644", "Ga 6.010 6.011 27.644", "Ga 2.002 6.011 27.686", "Ga 6.010 2.003 27.686", "As 3.983 1.899 29.072", "As -0.024 5.906 29.072", "As 4.029 6.116 29.072", "As 0.022 2.108 29.071", "In -0.001 0.000 30.570", "In 4.006 4.007 30.571", "Ga 4.006 0.000 30.624", "Ga -0.001 4.007 30.624", "P 2.076 -0.110 32.015", "P 6.084 3.898 32.015", "P 5.936 0.110 32.015", "P 1.929 4.117 32.015", "In 2.003 2.004 33.413", "In 6.010 6.012 33.413", "Ga 2.002 6.011 33.458", "Ga 6.010 2.004 33.458", "P 4.082 1.916 34.856", "P 0.075 5.923 34.856", "P 3.931 6.100 34.856", "P -0.077 2.092 34.856", "In -0.001 0.000 36.274", "In 4.006 4.008 36.274", "Ga 4.006 0.000 36.279", "Ga -0.001 4.008 36.279", "P 2.088 -0.088 37.697", "P 6.095 3.919 37.697", "P 5.925 0.089 37.697", "P 1.918 4.096 37.697", "In 2.003 2.004 39.115", "In 6.010 6.011 39.115", "Ga 2.003 6.011 39.119", "Ga 6.010 2.004 39.119", "P 4.091 1.918 40.537", "P 0.084 5.926 40.537", "P 3.922 6.097 40.537", "P -0.086 2.090 40.537", "In -0.001 0.001 41.958", "In 4.007 4.008 41.958", "Ga 4.007 0.000 41.958", "Ga 0.000 4.008 41.958", "P 2.089 -0.085 43.378", "P 6.097 3.922 43.378", "P 5.924 0.086 43.378", "P 1.917 4.094 43.378", "In 2.003 2.004 44.798", "In 6.010 6.011 44.799", "Ga 2.003 6.012 44.799", "Ga 6.010 2.004 44.798", "P 4.093 1.919 46.219", "P 0.085 5.927 46.219", "P 3.921 6.096 46.219", "P -0.087 2.089 46.219", "In 0.000 0.001 47.642", "In 4.007 4.008 47.642", "Ga 4.007 0.000 47.637", "Ga 0.000 4.008 47.637", "P 2.092 -0.084 49.060", "P 6.099 3.923 49.060", "P 5.922 0.085 49.060", "P 1.915 4.093 49.060", "In 2.003 2.004 50.482", "In 6.010 6.011 50.482", "Ga 2.003 6.012 50.477", "Ga 6.010 2.004 50.477", "P 4.095 1.928 51.900", "P 0.088 5.936 51.900", "P 3.918 6.087 51.900", "P -0.089 2.080 51.900", "In -0.001 0.000 53.343", "In 4.007 4.008 53.343", "Ga 4.007 0.000 53.299", "Ga 0.000 4.008 53.299", "P 2.113 -0.073 54.741", "P 6.120 3.934 54.742", "P 5.901 0.074 54.741", "P 1.894 4.081 54.742", "In 2.003 2.004 56.186", "In 6.010 6.012 56.186", "Ga 2.003 6.011 56.133", "Ga 6.010 2.004 56.133"], "doped": ["As 4.124 2.016 0.807", "As 0.117 6.023 0.807", "As 3.915 5.977 0.807", "As -0.093 1.970 0.807", "Ga 0.012 -0.011 2.239", "Ga 4.019 3.996 2.239", "Ga 4.019 -0.011 2.197", "Ga 0.012 3.996 2.197", "As 2.025 0.012 3.641", "As 6.032 4.020 3.641", "As 6.014 -0.034 3.641", "As 2.007 3.973 3.641", "Ga 2.016 1.993 5.083", "Ga 6.023 6.000 5.083", "Ga 2.016 6.000 5.041", "Ga 6.023 1.993 5.041", "As 4.029 1.995 6.484", "As 0.021 6.003 6.484", "As 4.010 5.998 6.484", "As 0.003 1.990 6.484", "Ga 0.012 -0.011 7.907", "Ga 4.019 3.997 7.907", "Ga 4.019 -0.011 7.902", "Ga 0.012 3.997 7.902", "As 2.017 -0.008 9.326", "As 6.024 3.999 9.326", "As 6.022 -0.013 9.326", "As 2.015 3.994 9.326", "Ga 2.016 1.993 10.749", "Ga 6.023 6.000 10.749", "Ga 2.016 6.000 10.744", "Ga 6.023 1.993 10.744", "As 4.020 1.994 12.168", "As 0.013 6.000 12.167", "As 4.018 6.000 12.168", "As 0.011 1.993 12.167", "Ga 0.012 -0.011 13.587", "Ga 4.019 3.997 13.590", "Ga 4.019 -0.011 13.588", "Ga 0.012 3.997 13.588", "As 2.015 -0.011 15.009", "As 6.024 3.997 15.011", "As 6.024 -0.011 15.009", "As 2.015 3.996 15.011", "Ga 2.014 1.992 16.431", "Ga 6.024 6.002 16.431", "Ga 2.014 6.002 16.431", "Ga 6.024 1.992 16.431", "As 4.019 1.990 17.849", "As 0.012 6.003 17.855", "As 4.019 6.003 17.850", "As 0.012 1.991 17.855", "Ga 0.012 -0.010 19.282", "Ga 4.019 3.997 19.263", "Ga 4.019 -0.010 19.274", "Ga 0.012 3.997 19.273", "As 2.020 -0.011 20.703", "As 6.017 3.996 20.688", "As 6.018 -0.010 20.703", "As 2.021 3.998 20.688", "Ga 2.024 2.002 22.113", "Ga 6.014 5.992 22.113", "Ga 2.024 5.993 22.117", "Ga 6.014 2.001 22.117", "As 4.016 2.007 23.555", "As 0.009 5.984 23.521", "As 4.021 5.987 23.555", "As 0.014 2.011 23.521", "Ga 0.011 -0.010 24.898", "Ga 4.018 3.997 25.013", "Ga 4.018 -0.010 24.954", "Ga 0.011 3.997 24.969", "As 1.985 -0.020 26.339", "As 6.047 3.989 26.428", "As 6.052 -0.001 26.339", "As 1.990 4.005 26.428", "Ga 2.002 1.949 27.777", "Ga 6.034 6.046 27.777", "Ga 1.997 6.046 27.820", "Ga 6.040 1.948 27.820", "As 3.999 1.874 29.152", "As -0.018 6.050 29.296", "As 4.038 6.120 29.152", "As 0.039 1.944 29.296", "Si 0.011 -0.010 30.728", "In 4.018 3.997 30.616", "Ga 4.018 -0.010 30.706", "Ga 0.011 3.997 30.738", "P 1.944 -0.128 31.920", "P 6.085 3.896 32.068", "P 6.092 0.108 31.920", "P 1.950 4.099 32.068", "In 1.982 1.953 33.404", "In 6.053 6.043 33.404", "Ga 1.965 6.021 33.451", "Ga 6.071 1.975 33.451", "P 4.100 1.863 34.801", "P 0.078 5.918 34.884", "P 3.936 6.133 34.801", "P -0.057 2.077 34.884", "In 0.010 -0.010 36.305", "In 4.018 3.998 36.197", "Ga 4.018 -0.010 36.281", "Ga 0.010 3.998 36.297", "P 2.108 -0.095 37.706", "P 6.081 3.907 37.676", "P 5.927 0.076 37.706", "P 1.953 4.088 37.676", "In 2.023 2.005 39.115", "In 6.012 5.991 39.115", "Ga 2.023 5.996 39.120", "Ga 6.012 1.999 39.120", "P 4.102 1.911 40.549", "P 0.094 5.909 40.531", "P 3.933 6.085 40.549", "P -0.074 2.086 40.531", "In 0.010 -0.010 41.952", "In 4.018 3.998 41.974", "Ga 4.018 -0.010 41.969", "Ga 0.010 3.998 41.964", "P 2.095 -0.096 43.386", "P 6.110 3.912 43.391", "P 5.940 0.076 43.385", "P 1.925 4.083 43.391", "In 2.012 1.992 44.813", "In 6.024 6.003 44.813", "Ga 2.013 6.002 44.813", "Ga 6.023 1.993 44.813", "P 4.104 1.908 46.235", "P 0.097 5.917 46.239", "P 3.933 6.086 46.234", "P -0.075 2.077 46.239", "In 0.011 -0.010 47.666", "In 4.018 3.997 47.661", "Ga 4.018 -0.010 47.658", "Ga 0.011 3.997 47.660", "P 2.104 -0.095 49.085", "P 6.109 3.912 49.084", "P 5.933 0.074 49.085", "P 1.928 4.081 49.084", "In 2.016 1.993 50.511", "In 6.022 6.000 50.511", "Ga 2.015 6.000 50.506", "Ga 6.022 1.993 50.506", "P 4.107 1.918 51.933", "P 0.100 5.925 51.932", "P 3.931 6.076 51.933", "P -0.077 2.068 51.932", "In 0.012 -0.011 53.379", "In 4.019 3.997 53.380", "Ga 4.019 -0.011 53.335", "Ga 0.012 3.997 53.335", "P 2.125 -0.084 54.782", "P 6.132 3.923 54.782", "P 5.914 0.062 54.782", "P 1.906 4.070 54.782", "In 2.015 1.993 56.230", "In 6.023 6.000 56.230", "Ga 2.015 6.000 56.177", "Ga 6.023 1.993 56.177"]}, "notes_on_the_results": {"warnings": ["In r²SCAN Si lies lower inside In₀.₅Ga₀.₅P than on any site that was found at the interface."]}, "run_times": ["r²SCAN relaxation in our DFT code, 23 runs (160 atoms): 186 to 797 s each on 16 vCPUs (AMD EPYC).", "search of the dopant's sites with the learned potential PET-MAD (160 atoms): 154 s on 16 vCPUs (Intel Xeon).", "r²SCAN single point in our DFT code, 12 runs (2 to 160 atoms): 6 to 101 s each on 16 vCPUs (AMD EPYC).", "r²SCAN single point in our DFT code, 17 runs (160 atoms): 199 to 511 s each on 32 vCPUs (AMD EPYC).", "r²SCAN relaxation in our DFT code, 5 runs (160 to 320 atoms): 185 to 532 s each on 32 vCPUs (AMD EPYC).", "r²SCAN single point in our DFT code, 5 runs (160 to 320 atoms): 572 to 1,564 s each on 60 vCPUs (AMD EPYC, Intel Xeon).", "HSE06 single point in our DFT code, 10 runs (160 atoms): 141 to 308 s each on 32 vCPUs (AMD EPYC).", "HSE06 single point in our DFT code, 2 runs (2 atoms): 9 to 13 s each on 16 vCPUs (AMD EPYC).", "r²SCAN band edges of a bulk crystal in our DFT code, 4 runs (2 to 8 atoms): 2 to 15 s each on 16 vCPUs (AMD EPYC).", "HSE06 band edges of a bulk crystal in our DFT code, 2 runs (2 to 8 atoms): 8 to 30 s each on 16 vCPUs (AMD EPYC)."]}